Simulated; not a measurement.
{"formula": "LaAuSn2", "space_group": "Immm", "property": "optical response and colour of a metal", "method": {"name": "r²SCAN", "program": "dft", "known_error": "In our tests on 21 metals, its reflectance near 633 nm missed the measured one by 4 percentage points in the median, but by 19 to 28 in copper, TiN and AuAl₂, and in an earlier test by 38 in VN."}, "notes": ["The spectrum is that of independent particles, without local fields or spin–orbit coupling. The free electrons' damping isn't calculated, but taken as 0.1 eV. The transitions between bands are smeared by 0.1 eV, and their lifetimes, which would smooth peaks and dips, are left out.", "A reflectance is a flat surface's at normal incidence, and the colour is that of its mirror reflection in daylight. They and ε are means over polarisations. The film is free-standing and has that mean ε, and the sunlight is AM1.5G. The sphere is far smaller than the wavelength, and a value for a range is a mean over photon energy. The dip is the lowest clear local minimum from 390 to 750 nm, and its place is only rough.", "r²SCAN puts the filled d bands of Au too high, so any transitions from them begin too low, in a true metal by some tenths of an eV. r²SCAN misplaces the f levels of La, so the transitions from or to them are unreliable.", "The lowest plasmon is taken as the first energy at which ε₁ rises through zero with an ε₂ under 2, or under 5 if that zero is sharp. The strongest peak of energy loss can lie far higher. Over 8 eV ε₁ often grazes zero, so the plasmon can be many eV wide, and another zero could have counted. Its energy hasn't been tested against measurement.", "The remaining notes are on the crystal's structure and ground state.", "r²SCAN puts grey tin, the reference for Sn, about 0.1 eV per atom too far below white tin, the metal (against the real difference in Mehl et al., arXiv:2010.07168). So a metal's formation energy can be about 0.1 eV too high for each Sn atom, as our fit to measured intermetallics also finds, with a wide scatter. That changes its energy above the hull only where elemental Sn is a competing phase."], "values": {"unscreened_plasma_energy_of_free_electrons_eV": 2.66, "least_unscreened_plasma_energy_over_polarisations_eV": 2.37, "polarisation_of_plasmon_and_onset": "along a", "lowest_plasmon_eV": 12.59, "interband_onset_eV": null, "reflectance_percent": {"450 nm": 55, "550 nm": 52, "633 nm": 53, "650 nm": 53}, "permittivity_at_633_nm": {"ε1": 2.8, "ε2": 20}, "dip_in_reflectance": {"wavelength_nm": 520, "reflectance_percent": 52}, "interband_ε2": {"0.5 eV": 75, "0.75 eV": 48, "1 eV": 38, "1.25 eV": 29, "1.5 eV": 22, "2 eV": 20, "3 eV": 17, "5 eV": 6.4}, "colour_CIELAB": {"L*": 78, "a*": 1, "b*": -2, "C*": 2}, "sunlight_absorbed_by_an_opaque_piece_percent": 42, "daylight_through_a_10_nm_film_percent": 22, "width_of_hyperbolic_range_eV": 0.0, "absorption_of_a_small_sphere_in_water_um2_per_um3": {"400 to 700 nm": 13, "700 to 1350 nm": 5.4}, "mean_interband_ε2_from_800_to_2500_nm": 39}, "structure": {"cell": {"a": 4.734, "b": 9.55, "c": 18.657}, "sites": [["La", "4g", 0, 0.246, 0], ["La", "4i", 0, 0, 0.2002], ["Au", "8l", 0, 0.254, 0.3537], ["Sn", "4i", 0, 0, 0.4246], ["Sn", "4j", 0.5, 0, 0.0744], ["Sn", "8l", 0, 0.3461, 0.1963]], "relaxed_in": "r²SCAN", "starting_structure": "a calculated one from the Alexandria database"}, "ground_state": {"method": "r²SCAN", "program": "dft", "energy_above_hull_meV_per_atom": 45, "magnetic_order": "none"}, "notes_on_the_results": {"notes": ["The free electrons' plasma energy is 2.66 eV (2.8 along a, 2.4 along b and 2.8 along c). The plasmon is given for light polarised along a, where the crystal conducts best. That polarisation's ε₁ first rises through zero at 1.22 eV, but with an ε₂ of 19 that is too damped to count as a plasmon. The lowest zero that is sharp, or has little loss, is the plasmon at 12.59 eV.", "For light polarised along a, the ε₂ of the transitions between bands is already over 1 at 0.3 eV, the lowest energy that is looked at, so no onset is given. A clear window, in which it stays under 1 just above the plasmon, is looked for only where the plasmon lies under 5 eV.", "At 633 nm, by axis, ε is 6.6 + 19i along a, 6.9 + 24i along b and −4.9 + 18i along c. Depending on the polarisation, it reflects 48% along a, 53% along b and 58% along c, a contrast of 10 points.", "The absorption of a small sphere of it in water has no strong, clear peak between 0.5 and 5 eV, but rises to 80 μm² per μm³ by 5 eV. The sphere's plasmon needs ε₁ near −3.5 and a small ε₂.", "From 0.46 eV to 2.87 eV, ε₁ is negative for one polarisation and positive for another. But to count as hyperbolic it has to be larger in size than ε₂ in both, and no such range is 0.05 eV wide. Within that stretch it comes nearest at 1.76 eV, where ε is 6.0 + 18i along a, 6.0 + 24i along b and −6.9 + 21i along c.", "The remaining notes are on the crystal's structure and ground state.", "Another structure of this formula, one from Alexandria in space group P2_1/m, lies 33 meV per atom below the crystal."]}, "run_times": {"this_property": ["r²SCAN single point with independent-particle optics (16 atoms, 135 k-points, 281 bands, k·p interpolation between the k-points): 9.3 min on 4 vCPUs (Intel Xeon)."]}}